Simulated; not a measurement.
{"formula": "Li2Mg6Au", "space_group": "P-3m1", "property": "relaxed structure and formation energy", "method": {"name": "r²SCAN", "program": "dft", "known_error": "On alloys and other crystals with few anions or none in our tests, it missed measured formation enthalpies by 0.05 eV per atom and volumes by 1.5% on average. Its competing phases and elements may have used any of our builds. Put on one zero, their energies agreed within 0.13 meV per atom in nine of ten, but about one magnetic run in fifty ended in another state."}, "notes": ["A learned potential took the relaxation's first steps, and DFT finished it. No distortion of lower symmetry was looked for, except any that an order of spins or orbitals brings, so the crystal may be unstable against one.", "The values with spin–orbit coupling rest on a further run, with no atom moved. All the others leave it out.", "The hull is built from a list of measured and predicted phases of these elements, in the same method. Most of those were relaxed by a learned potential and then loosely by DFT, which in a few left the potential's cell as it was.", "In our tests the cohesive energies of 22 transition metals missed by 0.4 eV per atom on average, and a compound carries its elements' errors in proportion.", "The states at the Fermi level are averaged over about 0.1 eV.", "A label such as Mg1 counts that element's sites, in the structure's order.", "The formation energy is relative to bcc Li, hcp Mg and fcc Au.", "Our list of phases has no other structure of this formula, so none was compared."], "structure": {"cell": {"a": 4.796, "c": 8.835}, "sites": [["Li", "2d", "1/3", "2/3", 0.2188], ["Mg", "2c", 0, 0, 0.3128], ["Mg", "2d", "1/3", "2/3", 0.5501], ["Mg", "2d", "1/3", "2/3", 0.9031], ["Au", "1a", 0, 0, 0]], "relaxed_in": "r²SCAN", "before_relaxation": {"source": "a calculated one from the Alexandria database", "space_group": "P-3m1", "cell": {"a": 4.82, "c": 8.901}, "sites": [["Li", "2d", "1/3", "2/3", 0.22], ["Mg", "2c", 0, 0, 0.3127], ["Mg", "2d", "1/3", "2/3", 0.5527], ["Mg", "2d", "1/3", "2/3", 0.9038], ["Au", "1a", 0, 0, 0]]}}, "values": {"formation_energy_eV_per_atom": -0.216, "energy_above_hull_meV_per_atom": 20, "cohesive_energy_eV_per_atom": 2.09, "band_gap_eV": 0.0, "states_at_fermi_level_per_eV_per_atom": 0.29, "unenhanced_sommerfeld_coefficient_mJ_per_K2_per_mol_of_atoms": 0.69, "density_g_per_cm3": 3.37, "volume_Å3_per_atom": 19.56, "magnetic_order": "none", "formation_energy_with_spin_orbit_eV_per_atom": -0.223, "band_gap_with_spin_orbit_eV": 0.0, "states_at_fermi_level_with_spin_orbit_per_eV_per_atom": 0.29, "dimensions_of_bonding": 3, "is_polar": false, "nearest_neighbours_Å": {"Mg–Au": 2.76, "Li–Mg": 2.79, "Mg–Mg": 2.91}, "neighbours": {"Li": "11 Mg (8 at 2.79 to 2.97 and 3 at 3.44 Å) and 3 Au at 3.38 Å", "Mg1": "1 Au at 2.76 Å, 3 Li at 2.89 Å and 10 Mg at 3.02 to 3.47 Å", "Mg2": "10 Mg at 2.91 to 3.47 Å and 4 Li (1 at 2.93 and 3 at 3.44 Å)", "Mg3": "4 Li (1 at 2.79 and 3 at 2.97 Å), 3 Au at 2.90 Å and 7 Mg (1 at 3.12, 3 at 3.26 and 3 at 3.36 Å)", "Au": "8 Mg (2 at 2.76 and 6 at 2.90 Å) [cube]"}, "lowest_mixture_of_other_formulas": [{"formula": "LiMg2Au", "space_group": "Fm-3m", "share_of_atoms": 0.444, "formation_energy_eV_per_atom": -0.49, "structure_is_from": "the Materials Project"}, {"formula": "LiMg2", "space_group": "I4/mmm", "share_of_atoms": 0.333, "formation_energy_eV_per_atom": -0.056, "structure_is_from": "the Materials Project"}, {"formula": "Mg", "share_of_atoms": 0.222}], "energy_above_that_mixture_meV_per_atom": 20}, "notes_on_the_results": {"notes": ["The relaxed crystal is itself among the listed phases, one from Alexandria.", "No moments survive from a start with parallel spins."]}, "run_times": {"relaxation_and_ground_state": ["The learned potential PET-MAD, first guess at the structure, which DFT may not use (9 atoms): 11 s on 4 vCPUs (Intel Xeon).", "r²SCAN single point, 4 runs (9 atoms): from 9 s (243 k-points, light settings) to 32 s (576 k-points) on 4 vCPUs (Intel Xeon), summing to 79 s.", "r²SCAN relaxation, 2 runs (9 atoms): 7 s (576 k-points, 4 steps) and 10 s (243 k-points, 5 steps) on 16 vCPUs (Intel Xeon).", "r²SCAN single point with band energies (9 atoms, 320 k-points, bands at 161 k-points): 6 s on 16 vCPUs (Intel Xeon).", "r²SCAN single point with density of states (9 atoms, 144 k-points, 1,152-point k-mesh for the density of states): 13 s on 4 vCPUs (Intel Xeon).", "r²SCAN+SOC single point with density of states (9 atoms, 144 k-points, 1,152-point k-mesh for the density of states): 49 s on 16 vCPUs (Intel Xeon).", "Together these used 26 vCPU-minutes."]}}